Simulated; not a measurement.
{"formula": "LaBiV2O8", "space_group": "I-4m2", "property": "relaxed structure and formation energy", "method": {"name": "r²SCAN", "program": "dft", "known_error": "On oxides and halides in our tests, it missed measured formation enthalpies by 0.07 eV per atom and volumes by 1% on average. Its competing phases and elements may have used any of our builds. Put on one zero, their energies agreed within 0.13 meV per atom in nine of ten, but about one magnetic run in fifty ended in another state."}, "notes": ["A learned potential took the relaxation's first steps, and DFT finished it. No distortion of lower symmetry was looked for, except any that an order of spins or orbitals brings, so the crystal may be unstable against one.", "The values with spin–orbit coupling rest on a further run, with no atom moved. All the others leave it out. In our tests on four compounds of Pb, formation energies lay 0.12 eV per atom below measured enthalpies on average without the coupling, and 0.03 below with it.", "The hull is built from a list of measured and predicted phases of these elements, in the same method. Most of those were relaxed by a learned potential and then loosely by DFT, which in a few left the potential's cell as it was.", "In our tests the cohesive energies of 22 transition metals missed by 0.4 eV per atom on average, and a compound carries its elements' errors in proportion.", "Without spin–orbit coupling, which lowers free atoms of Tl, Pb, Bi and Po, the cohesive energy is too high.", "A label such as V1 counts that element's sites, in the structure's order.", "Our list of phases has no other structure of this formula, so none was compared.", "The relaxed crystal is itself among the listed phases, one from the Materials Project.", "With spin–orbit coupling a gap in r²SCAN is usually too narrow, so it needn't be nearer the real one than the gap without."], "values": {"formation_energy_eV_per_atom": -2.695, "energy_above_hull_meV_per_atom": 7, "cohesive_energy_eV_per_atom": 5.88, "band_gap_eV": 3.45, "gap_is_direct": false, "least_direct_gap_eV": 3.65, "density_g_per_cm3": 5.41, "volume_Å3_per_atom": 14.77, "magnetic_order": "none", "formation_energy_with_spin_orbit_eV_per_atom": -2.647, "band_gap_with_spin_orbit_eV": 3.2, "least_direct_gap_with_spin_orbit_eV": 3.41, "dimensions_of_bonding": 3, "is_polar": false, "nearest_neighbours_Å": {"V–O": 1.71, "Bi–O": 2.42, "La–O": 2.44}, "neighbours": {"La": "8 O (4 at 2.44 and 4 at 2.55 Å)", "Bi": "8 O (4 at 2.42 and 4 at 2.51 Å) [distorted BiO₈ triangular dodecahedron]", "V1": "4 O at 1.71 Å [VO₄ tetrahedron, angles 102 to 113°]", "V2": "4 O at 1.71 Å [VO₄ tetrahedron, angles 100 to 115°]", "O1": "1 V at 1.71 Å, 1 Bi at 2.42 Å and 1 La at 2.55 Å", "O2": "1 V at 1.71 Å, 1 La at 2.44 Å and 1 Bi at 2.51 Å"}, "shortest_distances_of_other_pairs_Å": {"La–V": 3.25, "Bi–V": 3.25}, "lowest_mixture_of_other_formulas": [{"formula": "BiVO4", "space_group": "I4_1/a", "share_of_atoms": 0.5, "formation_energy_eV_per_atom": -2.116, "structure_is_from": "the Materials Project"}, {"formula": "LaVO4", "space_group": "I4_1/amd", "share_of_atoms": 0.5, "formation_energy_eV_per_atom": -3.287, "structure_is_from": "the Materials Project"}], "energy_above_that_mixture_meV_per_atom": 7}, "structure": {"cell": {"a": 7.389, "c": 6.494}, "sites": [["La", "2a", 0, 0, 0], ["Bi", "2c", 0, 0.5, 0.25], ["V", "2b", 0, 0, 0.5], ["V", "2d", 0, 0.5, 0.75], ["O", "8i", 0.1804, 0, 0.6656], ["O", "8i", 0.323, 0, 0.0799]], "relaxed_in": "r²SCAN", "before_relaxation": {"source": "a calculated one from the Materials Project", "space_group": "I-4m2", "cell": {"a": 7.461, "c": 6.567}, "sites": [["La", "2a", 0, 0, 0], ["Bi", "2c", 0, 0.5, 0.25], ["V", "2b", 0, 0, 0.5], ["V", "2d", 0, 0.5, 0.75], ["O", "8i", 0.1809, 0, 0.6682], ["O", "8i", 0.3212, 0, 0.08]]}}, "notes_on_the_results": {"notes": ["Through its 8 O, La shares edges with 4 Bi and 2 V, and corners with 4 V. Through its 8 O, Bi shares edges with 4 La and 2 V, and corners with 4 V. Through its 4 O, V1 shares edges with 2 La, and corners with 4 Bi. Through its 4 O, V2 shares edges with 2 Bi, and corners with 4 La.", "The formation energy is relative to double hcp La, rhombohedral Bi, bcc V and O₂ molecules.", "The LaVO₄ in the mixture lies 10 meV per atom below a measured form, which is in space group P2_1/c (COD 2300278).", "No moments survive from a start with parallel spins.", "The band gap is indirect, from the zone-boundary point k = (0.5, 0.5, 0.5) to Γ. The least direct gap lies at Γ. Here k is in the reciprocal axes of the conventional cell.", "Without spin–orbit coupling, a wide gap in r²SCAN of an oxide of Bi is typically within about 10% of the measured edge of absorption."]}, "run_times": {"relaxation_and_ground_state": ["r²SCAN single point, 3 runs (12 atoms): from 7 s (32 k-points) to 19 s (45 k-points, spin-polarised) on 4 vCPUs (AMD EPYC), summing to 41 s.", "r²SCAN relaxation (12 atoms, 45 k-points, 6 steps): 14 s on 4 vCPUs (AMD EPYC).", "r²SCAN single point with band energies, 2 runs (12 atoms, 45 k-points): 12 s (bands at 16 k-points) and 19 s (bands at 61 k-points) on 4 vCPUs (AMD EPYC).", "r²SCAN+SOC single point with band energies (12 atoms, 32 k-points, bands at 9 k-points): 26 s on 4 vCPUs (AMD EPYC).", "r²SCAN+SOC single point with band energies (12 atoms, 32 k-points, with a search for the band edges over many further k-points): 14 s on 16 vCPUs (AMD EPYC).", "Together these used 11 vCPU-minutes."]}}